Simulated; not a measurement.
{"formula": "LaYAu2", "space_group": "P4/mmm", "property": "optical response and colour of a metal", "method": {"name": "r²SCAN", "program": "dft", "known_error": "In our tests on 21 metals, its reflectance near 633 nm missed the measured one by 4 percentage points in the median, but by 19 to 28 in copper, TiN and AuAl₂, and in an earlier test by 38 in VN."}, "notes": ["The spectrum is that of independent particles, without local fields or spin–orbit coupling. The free electrons' damping isn't calculated, but taken as 0.1 eV. The transitions between bands are smeared by 0.1 eV, and their lifetimes, which would smooth peaks and dips, are left out.", "A reflectance is a flat surface's at normal incidence, and the colour is that of its mirror reflection in daylight. They and ε are means over polarisations. The film is free-standing and has that mean ε, and the sunlight is AM1.5G. The sphere is far smaller than the wavelength, and a value for a range is a mean over photon energy. The dip is the lowest clear local minimum from 390 to 750 nm, and its place is only rough.", "r²SCAN puts the filled d bands of Au too high, so any transitions from them begin too low, in a true metal by some tenths of an eV. r²SCAN misplaces the f levels of La, so the transitions from or to them are unreliable.", "The lowest plasmon is taken as the first energy at which ε₁ rises through zero with an ε₂ under 2, or under 5 if that zero is sharp. The strongest peak of energy loss can lie far higher. Over 8 eV ε₁ often grazes zero, so the plasmon can be many eV wide, and another zero could have counted. Its energy hasn't been tested against measurement."], "caution": "The crystal's structure or ground state is in some doubt; see the notes after the results.", "values": {"unscreened_plasma_energy_of_free_electrons_eV": 5.05, "least_unscreened_plasma_energy_over_polarisations_eV": 4.82, "polarisation_of_plasmon_and_onset": "along c", "lowest_plasmon_eV": 11.78, "interband_onset_eV": null, "reflectance_percent": {"450 nm": 55, "550 nm": 54, "633 nm": 53, "650 nm": 53}, "permittivity_at_633_nm": {"ε1": -3.3, "ε2": 14}, "dip_in_reflectance": {"wavelength_nm": 580, "reflectance_percent": 52}, "interband_ε2": {"0.5 eV": 41, "0.75 eV": 36, "1 eV": 29, "1.25 eV": 21, "1.5 eV": 13, "2 eV": 13, "3 eV": 4.4, "5 eV": 9.0}, "plasmonic_quality_−ε1/ε2_at_633_nm": 0.24, "colour_CIELAB": {"L*": 79, "a*": -4, "b*": 1, "C*": 4}, "sunlight_absorbed_by_an_opaque_piece_percent": 39, "daylight_through_a_10_nm_film_percent": 32, "width_of_hyperbolic_range_eV": 0.0, "absorption_of_a_small_sphere_in_water_um2_per_um3": {"400 to 700 nm": 31, "700 to 1350 nm": 7.2}, "mean_interband_ε2_from_800_to_2500_nm": 27}, "structure": {"cell": {"a": 5.217, "c": 3.665}, "sites": [["La", "1a", 0, 0, 0], ["Y", "1c", 0.5, 0.5, 0], ["Au", "2e", 0, 0.5, 0.5]], "relaxed_in": "r²SCAN", "starting_structure": "a calculated one from the Alexandria database"}, "ground_state": {"method": "r²SCAN", "program": "dft", "energy_above_hull_meV_per_atom": 75, "magnetic_order": "none"}, "notes_on_the_results": {"notes": ["The free electrons' plasma energy is 5.05 eV (4.8 across c and 5.5 along c). The plasmon is given for light polarised along c, where the crystal conducts best. That polarisation's ε₁ first rises through zero at 3.07 eV, but with an ε₂ of 4.1 that is too damped to count as a plasmon. With such a loss a zero counts only if its width is under a fifth of its energy, and this one's width is 0.66 eV. The lowest zero that is sharp, or has little loss, is the plasmon at 11.78 eV.", "Up to 8 eV, the mean ε₂ of the transitions between bands has local peaks of 11 at 4.7 eV and 8.2 at 5.8 eV. For light polarised along c, the ε₂ of the transitions between bands is already over 1 at 0.3 eV, the lowest energy that is looked at, so no onset is given. A clear window, in which it stays under 1 just above the plasmon, is looked for only where the plasmon lies under 5 eV.", "Between 0.5 and 5 eV, a small sphere of it in water absorbs with its most prominent peak at 2.87 eV, where its cross-section for each volume is 63 μm² per μm³ and ε is −2.7 + 4.5i for the polarisation that absorbs most. The sphere's plasmon needs ε₁ near −3.5 and a small ε₂.", "From 5.76 eV to 5.91 eV, ε₁ is negative for one polarisation and positive for another, and that is the widest of several such stretches. But to count as hyperbolic it has to be larger in size than ε₂ in both, and no such range is 0.05 eV wide. Within that stretch it comes nearest at 5.81 eV, where ε is 0.48 + 7.9i across c and −0.63 + 8.8i along c.", "The remaining notes are on the crystal's structure and ground state.", "Another structure of this formula, one from OQMD in space group Amm2, lies 55 meV per atom below the crystal."]}, "run_times": {"this_property": ["r²SCAN single point with independent-particle optics (4 atoms, 588 k-points, 294-point k-mesh for the optics, 78 bands, k·p interpolation between the k-points): 40 s on 4 vCPUs (Intel Xeon)."]}}